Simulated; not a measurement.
{"formula": "K2Rh2USe6", "space_group": "C2/m", "property": "effective masses", "method": {"name": "r²SCAN+rVV10 without spin–orbit coupling or phonons, as the bare bands' conductivity masses, averaged over each edge's carriers at 300 K", "program": "The DFT code and BoltzTraP2 26.3.1", "known_error": "We have no test on magnets or on bands as narrow as its holes', whose masses depend strongly on the functional, and whose real carriers often hop as small polarons."}, "notes": ["A carrier's mass is the harmonic mean over directions.", "The distance to the next band is the least at one k-point, among the states within 0.1 eV of the edge.", "The masses are averaged over magnetic domains.", "The moments are held in their order, which a real crystal may have lost at 300 K. Another order, even of nearly the same energy, can halve or double a heavy mass.", "Values are capped at 50 mₑ. A heavier mass is only rough, and the interpolation's noise can make it far too light.", "In reality an actinide's 5f bands are much changed by spin–orbit coupling and by correlation, which are left out, so the figures for any edge that is made of them are only a rough guide.", "The remaining notes are on the crystal's structure and ground state.", "A partly filled 5f shell has several states in r²SCAN, and a calculation can end in one that is up to 0.1 eV per atom above the lowest, with another gap and another ranking of the magnetic orders.", "The ground state's moments on uranium are the spins alone, without the orbital moments that spin–orbit coupling brings. The real moments on uranium, and their order, may be quite different, or they may vanish.", "r²SCAN puts the filled 5f levels of uranium too high and the empty ones too low, so the real gap may be much wider than r²SCAN's.", "The ground state's band edges weren't searched for again with spin–orbit coupling, so its gap with that may be too wide. The ground state's two gaps alone don't show whether spin–orbit coupling has inverted the bands.", "With spin–orbit coupling a gap in r²SCAN+rVV10 is usually too narrow, unless the bands are inverted, so it needn't be nearer the real one than the gap without.", "r²SCAN+rVV10 can choose the wrong magnetic order, or give one to a crystal that really has none."], "caution": "Some of these results are doubtful; see the notes after them.", "structure": {"cell": {"a": 6.34, "b": 11.391, "c": 8.094, "beta": 104.08}, "sites": [["K", "4g", 0, 0.1551, 0], ["Rh", "4h", 0, 0.3347, 0.5], ["U", "2c", 0, 0, 0.5], ["Se", "4i", 0.3141, 0, 0.3077], ["Se", "8j", 0.2387, 0.1846, 0.6884]], "relaxed_in": "r²SCAN+rVV10", "starting_structure": "a calculated one from the Alexandria database"}, "values": {"electron_mass_mₑ": 1.5, "electron_masses_by_direction_mₑ": {"at 4° from a": 0.95, "along b": 1.3, "at 4° from the normal to the ab plane": 3.9}, "electron_density_of_states_mass_mₑ": 2.3, "effective_density_of_conduction_states_at_300_K_per_cm3": 8.7e+19, "distance_to_the_next_conduction_band_of_its_spin_eV": 0.28, "hole_mass_mₑ": 40, "hole_masses_by_direction_mₑ": {"along b": 27, "at 18° from the normal to the bc plane": 44, "at 18° from c": "over 50"}, "hole_density_of_states_mass_mₑ": 15, "effective_density_of_valence_states_at_300_K_per_cm3": 1.5e+21, "distance_to_the_next_valence_band_of_its_spin_eV": 0.01}, "ground_state": {"method": "r²SCAN+rVV10", "program": "dft", "energy_above_hull_meV_per_atom": 42, "magnetic_order": "antiferromagnetic"}, "notes_on_the_results": {"notes": ["Holes: 27.4 mₑ along b, 43.8 at 18° from the normal to the bc plane and 60 at 18° from c, with a harmonic mean of 39.5. Their density-of-states mass, with all bands and valleys, is 15.4 mₑ. At the edge's own wavevector, the next band of its spin lies 0.15 eV lower. Among the states within 0.1 eV of the edge, that vertical distance falls to about 0.01 eV.", "The gap of these bands, 0.42 eV, is well under HSE06's, 1.64, so their edges may be other states than the real ones, or have other shapes.", "The magnetic cell is twice as large as the crystal's primitive cell. That folds the bands, so the next band can be the same one, brought from another wavevector."]}, "run_times": {"this_property": ["r²SCAN+rVV10 single point with band energies, 6 runs (22 atoms, 90 k-points, spin-polarised): from 3.0 min (bands at 1 k-point) to 9.3 min (bands at 320 k-points) on 16 vCPUs (Intel Xeon), summing to 35 min.", "BoltzTraP2, band interpolation and Boltzmann transport (22 atoms, 8 bands, 547 irreducible k-points): 4 s on 4 vCPUs (AMD EPYC).", "Together these used 9.4 vCPU-hours."]}}